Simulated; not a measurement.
{"formula": "TlMgTeI", "space_group": "P3m1", "property": "electric field gradients and quadrupole couplings", "method": {"name": "r²SCAN+rVV10", "program": "dft", "known_error": "In our tests on 74 crystals, 83 quadrupole couplings of various elements lay typically 10% from the measured ones, and within 25% four times in five, though small ones can be far off."}, "notes": ["The gradients are for atoms at rest. Vzz is the tensor's principal value of largest size. A coupling is the size of eQVzz/h, for the isotope's tabulated quadrupole moment Q (Stone, IAEA, INDC(NDS)-0833, 2021).", "Spin–orbit coupling is left out, which can move the gradients at and beside Tl, Te and I. In our tests it moved some heavy elements' by next to nothing, and Bi's in Bi₂Se₃ by over half.", "We haven't compared a gradient at Tl with measurement, so the known error doesn't cover it.", "The remaining notes are on the crystal's structure and ground state.", "Without spin–orbit coupling, the gap in r²SCAN+rVV10 of a halide of Tl or Pb is typically about 10% too narrow.", "With spin–orbit coupling a gap in r²SCAN+rVV10 is usually too narrow, so it needn't be nearer the real one than the gap without."], "structure": {"cell": {"a": 4.543, "c": 8.291}, "sites": [["Tl", "1a", 0, 0, 0], ["Mg", "1b", "1/3", "2/3", 0.4072], ["Te", "1c", "2/3", "1/3", 0.2857], ["I", "1b", "1/3", "2/3", 0.7385]], "relaxed_in": "r²SCAN+rVV10", "starting_structure": "a calculated one from the Alexandria database"}, "values": {"sites": {"Tl": {"Vzz_1e21_V_per_m2": -4.29, "asymmetry": 0.0}, "Mg": {"Vzz_1e21_V_per_m2": 0.21, "asymmetry": 0.0, "isotope": "25Mg", "quadrupole_coupling_size_MHz": 0.995, "highest_NQR_line_MHz": 0.299}, "Te": {"Vzz_1e21_V_per_m2": -5.4, "asymmetry": 0.0}, "I": {"Vzz_1e21_V_per_m2": 22.9, "asymmetry": 0.0, "Vzz_axis": "along c (towards a neighbouring Mg)", "isotope": "127I", "quadrupole_coupling_size_MHz": 382, "highest_NQR_line_MHz": 115}}}, "ground_state": {"method": "r²SCAN+rVV10", "program": "dft", "energy_above_hull_meV_per_atom": 55, "magnetic_order": "none"}, "notes_on_the_results": {"notes": ["By Löwdin's projections, I's p orbital along the axis of Vzz holds 1.74 electrons, and the two across it 1.85 each on average. These counts move charge from anions to cations, so they compare only between sites with like neighbours, and to about 0.03 electron. In our tests an imbalance of under 0.2 electron followed the gradient poorly."]}, "run_times": {"this_property": ["r²SCAN+rVV10 single point with electric field gradients (4 atoms, 320 k-points): 17 s on 4 vCPUs (Intel Xeon).", "r²SCAN+rVV10 single point (4 atoms, 320 k-points): 17 s on 4 vCPUs (Intel Xeon).", "Together these used 2.3 vCPU-minutes."]}}